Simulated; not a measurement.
{"step": "CH2* + O* → CH* + OH*", "face": "Rh(111)", "about": "Part of a network of reactions for the thermal atomic layer deposition of Rh on itself. The slab was cut from the crystal at rev-vdW-DF2's lattice (a = 3.811 Å), and is 6.6 Å thick, with its lowest 50% of atoms held. In rev-vdW-DF2's tests of this slab with Cl, CO and an adatom, a finer k-mesh than the energies' moved an energy of adsorption by up to 0.01 eV (0.6%), a wider cell (where the site was the same) by 0.04 eV (2.1%), and more held layers by 0.06 eV (3.0%), where the percentages are of those energies' mean size. The clean slab has no moment in rev-vdW-DF2, but r²SCAN+rVV10 has a magnetic state that is 3 meV an atom lower, which isn't used.", "method": "Plane-wave PAW DFT in our DFT code. rev-vdW-DF2 made the structures and vibrations, from starts that learned potentials proposed, and r²SCAN+rVV10, optB88-vdW and RPBE are single points on those structures. optB88-vdW is close kin to rev-vdW-DF2, so their agreement shows little, and RPBE has no dispersion, so it binds large fragments too weakly. A star marks what is adsorbed. Each fragment is alone in its cell on a clean face, where a film that grows is crowded and rough. Energies are electronic, with no zero-point energy unless they say so. The slab is Rh64, with its lowest 32 atoms held, in a cell of 1.01 nm² by 22.5 Å, with a dipole correction. Its k-mesh is 2×2 shifted for structures and 3×3 shifted for energies, which are extrapolated from a Gaussian smearing of 0.2 eV. Each energy had a search for lower electronic states. rev-vdW-DF2's also tested for a magnet, and the other methods have spin only where it found one. Reactants and products are each at their lowest found, and apart, from runs that aren't among those timed here.", "search": "The learned potential PET-MAD began 36 scans and 80 guesses with the bonds half made, and refined the lowest.", "known_errors": ["Against 9 binding energies of H, O and small molecules on Ru, Rh and Ir, derived from measurements, the mean absolute error was 0.33 eV (29% of the mean size) in rev-vdW-DF2, 0.49 (43%) in r²SCAN+rVV10, 0.33 (29%) in optB88-vdW and 0.29 (25%) in RPBE. In rev-vdW-DF2, all of them were too strong. RPBE's error is mostly that of NH₃ and two alkanes, which it binds too weakly or not at all. In rev-vdW-DF2, 7 differences between them of over 0.2 eV (0.61 on average) were 25% off, and 100% had the right sign. So rev-vdW-DF2 missed our pass mark (0.2 eV and 25%, with differences under 50% off and 85% right in sign). Trends between faces are barely tested. No measured case had a halogen, a precursor or a large ligand, or was on Mo or a compound.", "A random 162 steps were searched again on PET-MAD alone, about three times as hard and from another seed. In rev-vdW-DF2 its top was over 0.1 eV lower (about 14% of a typical barrier) in 24, and that much higher in 11. Only 10 of the lower ones were converged saddles that lead to the products, and those were at most 0.5 eV lower.", "As a test of the program alone, VASP made r²SCAN+rVV10 single points on the same structures for 1099 steps of smaller fragments without spin. Its barriers differed from our DFT code's by a mean 0.004 eV (0.6% of their mean size), and by at most 0.03."], "outcome": "Its barrier is unknown, which doesn't show that the step is slow. The search with the potential found no path from these reactants to these products.", "reaction_energy_eV": {"rev-vdW-DF2": -0.3, "r²SCAN+rVV10": -0.37, "optB88-vdW": -0.3, "RPBE": -0.25, "range": "0.12 eV, 39% of their mean size (0.07 eV without RPBE)", "signs": "agree"}, "run_times": ["a search for a fragment's poses with the learned potential PET-MAD (67 atoms): 74 s on 16 vCPUs (AMD EPYC).", "a search for a step's saddles with the learned potential PET-MAD (68 atoms): 1,750 s on 16 vCPUs (AMD EPYC)."]}